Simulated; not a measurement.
{"formula": "NbAs", "space_group": "P-6m2", "property": "surface energy and work function", "of": {"face": "(1 0 -1 0)", "terminations": ["Nb, with As at 0.99 Å beneath it as cut", "As, with Nb at 0.99 Å beneath it as cut"]}, "method": {"name": "r²SCAN on a slab", "program": "dft", "known_error": "In our r²SCAN tests, work functions were 0.2 eV too low on average and up to 0.7 (37 faces of 16 crystals), and five elements' mean surface energies within 21% of measurement; compounds' are untested."}, "notes": ["The surface stress is rough: in our test on one face of a metal, it went from 0.8 to 1.9 N/m with the mesh and the thickness.", "The cut breaks 16.9 Nb–As (2.63 Å) and 16.9 Nb–Nb (3.43 Å) bonds per nm², for the two new faces together.", "The slab's two sides differ, so its energy and stress are their means, and any pair of numbers is in the order of the terminations.", "The slab is bare and stoichiometric. A learned potential (PET-OMat) chose its cut and starting positions, from which r²SCAN relaxed it, with its middle held. A reconstruction may have been missed, and no other thickness was tried."], "values": {"mean_surface_energy_J_per_m2": 2.18, "work_function_eV": [3.95, 5.37], "mean_tensile_surface_stress_averaged_over_directions_N_per_m": 1.0, "outer_atoms_move_out_from_slab_middle_A": [{"Nb": -0.15}, {"As": 0.03}]}, "structure": {"cell": {"a": 3.427, "c": 3.461}, "sites": [["Nb", "1a", 0, 0, 0], ["As", "1d", "1/3", "2/3", 0.5]], "relaxed_in": "r²SCAN", "starting_structure": "a calculated one from the Alexandria database", "slab": {"atoms": 10, "thickness_A": 14.8, "surface_cell": {"a": 3.43, "b": 3.46, "gamma": 90.0}}}, "ground_state": {"method": "r²SCAN", "program": "dft", "energy_above_hull_meV_per_atom": 6, "magnetic_order": "none"}, "notes_on_the_results": {"notes": ["The remaining notes are on the crystal's structure and ground state.", "The crystal lies 6 meV per atom above another structure of this formula, a measured one (COD 1537320) in space group I4_1md."]}, "run_times": {"this_property": ["The learned potential PET-OMat, first guess at the structure, which DFT may not use (2 atoms): 7 s on 4 vCPUs (Intel Xeon).", "The learned potential PET-OMat, screening and relaxations of candidate slabs, 3 runs (at most 112 atoms): from 13 s (1 face) to 47 s (12 faces) on 16 vCPUs, summing to 81 s.", "r²SCAN relaxation in a fixed cell, 3 runs (cell with vacuum): from 16 s (10 atoms, 121 k-points, 6 steps) to 37 s (16 atoms, 77 k-points, 6 steps) on 16 vCPUs (AMD EPYC), summing to 85 s.", "r²SCAN single point, 2 runs (cell with vacuum): 35 s (14 atoms, 256 k-points) and 35 s (16 atoms, 160 k-points) on 16 vCPUs (AMD EPYC).", "r²SCAN single point, 4 runs: from 40 s (2 atoms, 5,632 k-points) to 83 s (2 atoms, 7,424 k-points) on 4 vCPUs (AMD EPYC), summing to 3.6 min.", "Together these used 78 vCPU-minutes.", "These runs were for 3 cuts of its faces together."]}}